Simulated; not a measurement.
{"formula": "K2Zr(BO3)2", "space_group": "R-3m", "property": "point defect", "of": {"defect": "Al on Zr's site"}, "method": {"name": "HSE06 supercell at one k-point, with the atoms held where r²SCAN left them after a search in PBEsol, and corrected for its size", "program": "VASP 6.6.1, with our DFT code for the band gap and the permittivities, and pydefect 0.10.1 for the correction", "known_error": "Only two deep acceptors' levels were checked, which were 0.06 and 0.13 eV deeper than measured; it binds localised holes less deeply than our study in r²SCAN, by up to 2 eV in the widest gaps."}, "notes": ["Charges from +1 to −1 were calculated, in a supercell of 66 atoms whose images lie 10.0 Å apart. There, at one mean-value k-point, away from Γ, VASP relaxed eight defect structures with PBEsol, and then, with r²SCAN, the best at each charge that the defect held. A relaxation stops, often at its first step in the second functional, once it is predicted to gain under 4 meV more in the first or 8 meV in the second, and that gain is counted. One that runs out of steps may have up to 50 meV left. The size correction (after Kumagai and Oba) uses a static permittivity of 7.7 to 9.7 by axis.", "Only the nearest neighbours are listed, so longer bonds may be left out.", "The remaining notes are on the crystal's structure and ground state.", "The gap in r²SCAN is typically 20 to 30% too narrow, by our tests."], "caution": "Some of these results are doubtful; see the notes after them.", "values": {"host_band_gap_eV": 5.3, "stable_charges": [0, -1], "further_charges_may_be_stable": true, "transition_levels": [{"charges": "0/-1", "above_valence_band_eV": 0.72, "below_conduction_band_eV": 4.58}]}, "structure": {"cell": {"a": 5.297, "c": 17.456}, "sites": [["K", "6c", 0, 0, 0.21], ["Zr", "3a", 0, 0, 0], ["B", "6c", 0, 0, 0.404], ["O", "18h", 0.15, 0.85, 0.5955]], "relaxed_in": "r²SCAN", "starting_structure": "a measured one from the Crystallography Open Database"}, "ground_state": {"method": "r²SCAN", "program": "our DFT code", "energy_above_hull_meV_per_atom": 0, "magnetic_order": "none"}, "notes_on_the_results": {"notes": ["VASP then ran HSE06 on three of the defect's structures and on the perfect cell, with the atoms held. Those are the states that were stable in r²SCAN or might become so, and the hybrid hasn't tested any other charge. The valence-band top is the perfect cell's highest level, moved by r²SCAN's step from its k-point to the true top, and the gap of 5.3 eV is HSE06's by our DFT code.", "As the Fermi level rises through the gap, the defect's charge goes from 0 to −1. (0/−1) lies 0.72 eV above the valence-band top and 4.58 eV below the conduction-band bottom. No positive state was found to be stable in the gap (but no starting structure put a second hole into the first one's distortion).", "Counting from the valence-band top, the study from r²SCAN's energies, in the same gap, has (0/−1) at 1.47 eV. That study's energy at a charge of 0 isn't plain r²SCAN's, whose self-interaction tends to spread a carrier. The trapped hole's energy is taken from its orbital, as calculated in the same structure without that carrier.", "At a charge of −1, it has 6 O at 1.95 Å, where Zr had 6 O at 2.09 Å. At a charge of 0, with one unpaired electron and 66% of the atoms' spin on one O, it has 5 O at 1.85 to 1.91 Å, where Zr had 6 O at 2.09 Å (of which 1 O is now 2.31 Å away).", "With self-interaction taken out, the study in r²SCAN traps a hole 1.47 eV from the valence-band top, at a charge of 0. Methods can differ by half an eV or more on such a carrier, even on one structure.", "At a charge of +1, r²SCAN's own state would be stable. It is left out, since this method can't put a further hole's energy on the same footing as the trapped first one's, so the defect may well turn positive.", "HSE06 often makes so wide a gap too narrow, by a few tenths of an eV or, in the widest, by over 2 eV, so levels may lie further from one edge or both than is given, and one just inside the true gap may be missed."]}, "run_times": {"this_property": ["Our DFT code, r²SCAN single point (11 atoms, 108 k-points): 6 s on 4 vCPUs (Intel Xeon).", "Our DFT code, HSE06 single point with band energies (11 atoms, 50 k-points, bands at 1 k-point): 9 s on 16 vCPUs (AMD EPYC).", "Our DFT code, r²SCAN single point with band energies (11 atoms, 196 k-points, bands at 4 k-points): 6 s on 4 vCPUs (Intel Xeon).", "Our DFT code, r²SCAN DFPT Γ-point phonons, permittivity and Born charges with their ground state (11 atoms, 108 k-points, further k-points of its own for the field's response): 14 s on 16 vCPUs (Intel Xeon).", "pydefect, finite-size charge corrections, 14 runs: 2 to 5 s each on 4 vCPUs (AMD EPYC), summing to 39 s.", "Its runs, timed or not, include those on the perfect crystal, and the semilocal search for the defect's structures."]}}